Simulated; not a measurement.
{"formula": "Sr2V(BO3)2", "space_group": "R-3m", "property": "magnetocrystalline anisotropy and orbital moments", "method": {"name": "r²SCAN with spin–orbit coupling, in the projected form, by second variation", "program": "dft", "known_error": "On insulators with first-row d³ or high-spin d⁵ ions in our tests, it missed the measured anisotropy by up to 0.35 meV per magnetic atom. On eight of those in the DFT code, second variation missed by up to 0.13 meV, which was half of that crystal's measured value, and gave the wrong sign for one with a tiny anisotropy. r²SCAN has no unique form for spins that can tilt. On 60 random magnets with small cells, in the DFT code but with older PAW data and coarser k-meshes, the spin–orbit part in its multicollinear form, which we trust less, differed from the projected form's by a median of 21%, and had the other sign for 6. In the projected form, second variation came within 10% of self-consistent runs for 56 of the 58 of those that had both."}, "notes": ["These values belong to the calculated collinear order, which may well not be the real one, and another order would have others.", "Spin–orbit coupling is added to the collinear state by second variation. In r²SCAN the spin moments within atomic spheres are V ±2.23 μB. This calculation leaves out the U, so its moments and gap differ from the ground state's. Without spin–orbit coupling, and on a rough k-mesh, the gap is about 1.7 eV.", "The anisotropy is for 0 K, and includes the dipolar energy. We haven't tested the orbital moments against measurements.", "The remaining notes are on the crystal's structure and ground state.", "In our tests on oxides, the gap in r²SCAN with a U missed measured ones by 0.5 eV on average, and was about as often too wide as too narrow.", "r²SCAN+U can choose the wrong magnetic order, or give one to a crystal that really has none."], "caution": "Some of these results are doubtful; see the notes after them.", "structure": {"cell": {"a": 5.206, "c": 16.4}, "sites": [["Sr", "6c", 0, 0, 0.219], ["V", "3a", 0, 0, 0], ["B", "6c", 0, 0, 0.4166], ["O", "18h", 0.1528, 0.8472, 0.5825]], "relaxed_in": "r²SCAN+U (U = 1 eV on V)", "starting_structure": "a calculated one from the Alexandria database"}, "values": {"anisotropy_constant_MJ_per_m3": 0.016, "anisotropy_energy_meV_per_magnetic_atom": 0.013, "easy_axis": "a", "hard_axis": "[0.50 1 0.91]", "direction_is_clear_of_the_known_error": false, "orbital_moments_μB": {"spins along a": {"V": -0.026}, "spins along [0.50 1 −0.08]": {"V": -0.025}}}, "ground_state": {"method": "r²SCAN+U", "program": "dft", "energy_above_hull_meV_per_atom": 12, "magnetic_order": "antiferromagnetic"}, "notes_on_the_results": {"notes": ["In the calculated order, spins are opposed in 2/3 of the V–V pairs at 5.21 Å and in 2/3 at 6.24 Å. The real crystal's pattern can be another.", "The easiest direction comes out as a. Spins along [0.50 1 −0.08] cost 0.0129 meV per magnetic atom more, and along [0.50 1 0.91], the hardest, 0.0233. The barrier between the first two is K = 0.0161 MJ/m³. K is less than semilocal functionals usually miss by in an insulator, so which direction is easier isn't settled. The order has less symmetry than the crystal, and this is for the domain whose spins are reversed by the shortest step along [110] and kept by that along a.", "In meV per magnetic atom, the energy along [0.50 1 −0.08] less that along a is made of +0.0012 from spin–orbit coupling in second variation and +0.0117 from the dipolar fields between the atoms (without a sample's shape). Half the change in each element's spin–orbit energy is Sr −0.0005, V +0.0016, B +0.0000, O +0.0000. That splits what two elements cause together equally between them, and would add up to the first part if second order were exact.", "Orbital moments are means over a site's atoms, projected on orthogonalised (Löwdin) atomic orbitals, in second variation, and positive where parallel to the atom's spin.", "The dipolar part is summed over the spin density of the run without spin–orbit coupling. It leaves out each atom's field on itself, taking an atom to be all the points that lie nearest to it. With touching spheres as the atoms, it would be +0.0122 meV per magnetic atom, in place of +0.0117.", "In its projected form, r²SCAN sees the spin density only along the direction that is being tested, so a tilt of the spins away from that direction has no exchange field.", "The finest k-mesh has 288 points, with a smearing of 0.05 eV. The directions are compared by their free energies at that smearing. The PAW data and the cutoff, of 594 eV, are the defaults of the DFT code.", "The remaining notes are on the crystal's structure and ground state.", "The lowest calculated mixture of competing phases rests on the fitted energy of V, with which that metal's compounds are usually off by 0.1 eV for each of its atoms, and seldom by over 0.3. Alloys and other metal-rich compounds of V are left out in r²SCAN+U, and one of them might lower the mixture."]}, "run_times": {"this_property": ["r²SCAN single point (22 atoms, 36 k-points, spin-polarised): 14 s on 4 vCPUs (Intel Xeon).", "NumPy and SciPy, dipolar sum over the spin density: 11 s on 4 vCPUs (Intel Xeon).", "r²SCAN single point with force-theorem magnetic anisotropy, continued from the converged state, 2 runs (22 atoms, 36 k-points, spin-polarised): 58 s and 2.7 min (288-point k-mesh for the non-self-consistent bands) on 4 vCPUs (Intel Xeon).", "Together these used 16 vCPU-minutes."]}}